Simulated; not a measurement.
{"formula": "Ba2AlSbSe5", "space_group": "Cmc2_1", "property": "band gap", "method": {"name": "HSE06, without phonons or spin–orbit coupling, but for the values that name the coupling", "program": "dft", "known_error": "In our tests on 150 semiconductors to which it gave 1 to 4 eV, HSE06 missed the measured gap by 0.3 eV on average, and was up to about 1 eV too narrow in ionic ones."}, "notes": ["HSE06's band edges were sought on its k-mesh, at points where the ground state's bands lie at or near their edges, and where its own levels pointed to a narrower gap. So a place that symmetry doesn't fix is usually taken from those bands, and is only rough.", "The change that spin–orbit coupling makes to the gap is from HSE06 made self-consistent with it.", "In our tests on 16 gaps under 4 eV, HSE06 with the coupling was 0.2 eV narrower than measured on average, and it can be 1 eV narrower in an ionic crystal.", "Coordinates of k are in the reciprocal axes of the conventional cell."], "values": {"band_gap_eV": 1.92, "gap_type": "indirect", "valence_top_at": "near k = (0.23, 0.92, 0)", "conduction_bottom_at": "near k = (0, 0.77, 0)", "least_direct_gap_eV": 2.23, "least_direct_gap_at": "near k = (0, 0.83, 0)", "band_gap_with_spin_orbit_eV": 1.83, "least_direct_gap_with_spin_orbit_eV": 2.12}, "structure": {"cell": {"a": 4.199, "b": 18.597, "c": 13.451}, "sites": [["Ba", "4a", 0, 0.1157, 0], ["Ba", "4a", 0, 0.1297, 0.3587], ["Al", "4a", 0, 0.4472, 0.2663], ["Sb", "4a", 0, 0.2039, 0.6548], ["Se", "4a", 0, 0.0251, 0.6747], ["Se", "4a", 0, 0.291, 0.0149], ["Se", "4a", 0, 0.3207, 0.3102], ["Se", "4a", 0, 0.3435, 0.6776], ["Se", "4a", 0, 0.494, 0.9211]], "relaxed_in": "r²SCAN+rVV10", "starting_structure": "a calculated one from the Alexandria database"}, "ground_state": {"method": "r²SCAN+rVV10", "program": "dft", "energy_above_hull_meV_per_atom": 13, "band_gap_eV": 1.6, "band_gap_with_spin_orbit_eV": 1.53, "magnetic_order": "none"}, "run_times": {"this_property": ["HSE06 single point with band energies, 2 runs (18 atoms): 46 s (10 k-points, bands at 3 k-points) and 1.9 min (20 k-points, bands at 5 k-points) on 16 vCPUs (AMD EPYC).", "HSE06+SOC single point with band energies (18 atoms, 10 k-points, bands at 3 k-points): 3.2 min on 32 vCPUs (AMD EPYC).", "Together these used 2.4 vCPU-hours."]}}